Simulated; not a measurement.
{"material": "amorphous Ta₁O₂.₁₄N₀.₂₄ on monolayer MoS₂", "family": "amorphous insulators on monolayer channels", "design": {"channel": "MoS2", "host": "Ta", "guest": null, "share": 0.3, "nitrogen": 0.1}, "what": "one periodic stack of amorphous Ta₁O₂.₁₄N₀.₂₄ and monolayer MoS₂, with two interfaces", "formula": "Mo12Ta32H8N8O72S24", "method": "A stack is periodic, with one perfect trigonal prismatic sheet of 12 formula units between the two faces of a film of the insulator. The film was melted and quenched alone by the learned potential PET-MAD, with every mass set to 25 u, and four hydrogens on each face, which extra anions balance (two H₂O in an oxide). Restraints kept it within 21 Å, the anions apart, and each hydrogen on an anion near its face. That potential, with D3's dispersion, laid the sheet on the film and set the stack's height. Then r²SCAN+rVV10 relaxed its atoms for up to about eight steps at Γ, and r²SCAN at one other k-point lined up the sheet and the film's middle by the potentials at their atoms. The insulator's edges are medians over 6 cells of the glass alone, which PET-MAD quenched and r²SCAN relaxed. They are from PBE0 with 1/ε∞ of exact exchange, in one snapshot of PET-MAD's zero-point and 300 K vibrations. The sheet is cut from the 2H crystal, as r²SCAN+rVV10 relaxes that. Its edges are the free sheet's in HSE06, each moved as spin–orbit coupling moves r²SCAN's. The code is our DFT code, but for the crystal, the spin–orbit shifts and the glass's ε∞, which are VASP's.", "check_against_measurements": {"summary": "This method failed its check, against 20 barriers for holes by photoemission on MoS₂ and WS₂ of one or more layers. A change of insulator was 1.31 eV off (root mean square), where 0.5 was allowed and predicting no change gives 1.28. The values were 1.0 eV off, and the worst, one each of TiO₂ and ZnO, 2.5 eV. Three changes of channel on silica were 0.95 eV off, against 0.57. Six conduction edges by internal photoemission were from 0.4 eV too low to 1.4 eV too high. These figures are from before hydrogen was tethered to the anions in the melt. The channel's gap, which the barrier for electrons subtracts, is unchecked, as are the density, the permittivity and the bonds.", "properties": {}}, "caveats": ["The barriers rest on the dipoles of the film's faces, which the potential and the assumed amount of hydrogen set, and the standard errors leave that out. The potential feels no long-range field, and nothing keeps a film unpolarised. So a stack's barriers are for the film's middle, between faces whose own can differ by 2 eV. An insulator that is grown on a sheet may meet it quite differently, and its screening of the sheet's gap isn't included.", "A stack has a gap if r²SCAN gives it over 0.3 eV at its one k-point. The others are averaged in, and the mean is unsound if they are the majority.", "By our own rule, a cell is partly crystallised if its cations' strongest Bragg peak is over half a perfect crystal's. Glassy ones have 0.15 to 0.4 of it, and some lie between.", "The hybrid's gaps of these glasses can miss those of real films by about 2 eV either way. Silica's is 9.9 eV against a measured 8.9 (Afanas'ev and Stesmans, 2000).", "The quick quench leaves defects in some films, such as molecules of water, or silicon with under four anions."], "this_stack": {"electron_barrier_ev": 0.844, "hole_barrier_ev": 1.85, "r2scan_gap_at_one_k_point_ev": 2.076}, "mean_of_all_stacks": {"electron_barrier_ev": 0.907, "hole_barrier_ev": 1.786, "percent_with_a_gap": 100.0}, "partly_crystallised": false, "strongest_bragg_peak_of_the_cations": 0.287, "closest_pair_across_without_hydrogen": {"atoms": "S–O", "angstrom": 2.91}, "hydrogens_on_no_anion": 0, "oxygens_with_two_or_more_hydrogens": 2, "quench_ps": 13.8, "structure_from_learned_potential": {"lattice_angstrom": [[11.0, 0.0, 0.0], [-5.5, 9.526, 0.0], [0.0, 0.0, 25.944]], "sites_fractional": [["Mo", 0.1638, 0.685, 0.0531], ["S", 0.83, 0.3512, 0.9932], ["S", 0.8297, 0.3514, 0.113], ["Mo", 0.3314, 0.0189, 0.0519], ["S", 0.9968, 0.684, 0.9929], ["S", 0.9967, 0.684, 0.1125], ["Mo", 0.1629, 0.1841, 0.0525], ["S", 0.8302, 0.8511, 0.9929], ["S", 0.8301, 0.8509, 0.1126], ["Mo", 0.3303, 0.5189, 0.053], ["S", 0.9961, 0.1844, 0.993], ["S", 0.9971, 0.184, 0.1128], ["Mo", 0.4984, 0.8519, 0.0522], ["S", 0.1622, 0.5181, 0.994], ["S", 0.1635, 0.5182, 0.1131], ["Mo", 0.4984, 0.3521, 0.0525], ["S", 0.163, 0.0174, 0.9926], ["S", 0.1647, 0.0184, 0.112], ["Mo", 0.6638, 0.6842, 0.0526], ["S", 0.3302, 0.3525, 0.9933], ["S", 0.3304, 0.3515, 0.1123], ["Mo", 0.8304, 0.0175, 0.0528], ["S", 0.4971, 0.6839, 0.9926], ["S", 0.4975, 0.6858, 0.1126], ["Mo", 0.6645, 0.185, 0.0527], ["S", 0.3305, 0.8511, 0.9923], ["S", 0.3328, 0.8544, 0.1115], ["Mo", 0.8296, 0.5172, 0.0528], ["S", 0.4987, 0.1859, 0.9924], ["S", 0.4974, 0.1849, 0.1123], ["Mo", 0.9967, 0.8506, 0.0526], ["S", 0.6644, 0.5183, 0.9927], ["S", 0.6638, 0.5184, 0.1126], ["Mo", 0.9959, 0.3507, 0.0532], ["S", 0.6654, 0.019, 0.9926], ["S", 0.6641, 0.0182, 0.1124], ["O", 0.1501, 0.267, 0.7175], ["O", 0.9864, 0.0241, 0.5655], ["O", 0.9011, 0.3503, 0.3873], ["O", 0.7377, 0.7467, 0.6713], ["Ta", 0.2608, 0.5514, 0.6365], ["Ta", 0.5345, 0.8117, 0.542], ["O", 0.4853, 0.277, 0.7519], ["Ta", 0.0666, 0.4564, 0.8366], ["O", 0.9873, 0.482, 0.4998], ["O", 0.8352, 0.1151, 0.4271], ["O", 0.333, 0.1845, 0.6768], ["N", 0.5318, 0.1494, 0.644], ["O", 0.1906, 0.228, 0.4822], ["O", 0.5854, 0.9691, 0.5824], ["Ta", 0.4068, 0.5727, 0.4317], ["O", 0.2091, 0.4848, 0.8868], ["O", 0.3586, 0.9781, 0.2673], ["O", 0.8009, 0.276, 0.6834], ["O", 0.589, 0.4723, 0.4696], ["O", 0.0455, 0.8423, 0.2256], ["O", 0.5448, 0.252, 0.2722], ["Ta", 0.8184, 0.1723, 0.3463], ["O", 0.5231, 0.5126, 0.7416], ["O", 0.33, 0.6436, 0.381], ["Ta", 0.8804, 0.2941, 0.4569], ["O", 0.0643, 0.6443, 0.8612], ["Ta", 0.5458, 0.4171, 0.8141], ["O", 0.7258, 0.967, 0.3506], ["Ta", 0.0225, 0.8177, 0.4597], ["O", 0.3348, 0.7088, 0.6873], ["Ta", 0.6716, 0.6106, 0.5252], ["O", 0.2225, 0.7091, 0.205], ["O", 0.5892, 0.7096, 0.4062], ["O", 0.0663, 0.7253, 0.6795], ["O", 0.9075, 0.4027, 0.7777], ["N", 0.6303, 0.1538, 0.7655], ["Ta", 0.863, 0.8866, 0.6227], ["O", 0.2453, 0.5476, 0.472], ["O", 0.3741, 0.8051, 0.5068], ["Ta", 0.1871, 0.8054, 0.2499], ["N", 0.0818, 0.2942, 0.8186], ["O", 0.2694, 0.2161, 0.5823], ["Ta", 0.9823, 0.4067, 0.5698], ["O", 0.1449, 0.0514, 0.7664], ["O", 0.0007, 0.1929, 0.3352], ["O", 0.177, 0.1819, 0.8949], ["O", 0.8582, 0.0733, 0.7461], ["O", 0.5964, 0.9861, 0.6978], ["Ta", 0.2812, 0.1948, 0.4219], ["O", 0.0193, 0.9405, 0.6679], ["O", 0.4554, 0.1511, 0.5456], ["O", 0.7058, 0.5876, 0.811], ["O", 0.3621, 0.9315, 0.3679], ["O", 0.9005, 0.7383, 0.5913], ["O", 0.9121, 0.7987, 0.7576], ["Ta", 0.7382, 0.8994, 0.4171], ["O", 0.5035, 0.6264, 0.5019], ["Ta", 0.0872, 0.881, 0.7294], ["O", 0.9702, 0.2529, 0.5155], ["N", 0.1047, 0.713, 0.4315], ["O", 0.8107, 0.0212, 0.6383], ["N", 0.1274, 0.3694, 0.5936], ["Ta", 0.037, 0.146, 0.7707], ["N", 0.7123, 0.2711, 0.4796], ["Ta", 0.9082, 0.4636, 0.6958], ["Ta", 0.576, 0.3077, 0.503], ["O", 0.4562, 0.8555, 0.7888], ["Ta", 0.1825, 0.6679, 0.5006], ["O", 0.6923, 0.7741, 0.5674], ["O", 0.6257, 0.3143, 0.8446], ["Ta", 0.1116, 0.2101, 0.5486], ["O", 0.7353, 0.0742, 0.835], ["O", 0.6245, 0.152, 0.3514], ["Ta", 0.3555, 0.1134, 0.6076], ["O", 0.3294, 0.3384, 0.795], ["Ta", 0.6552, 0.9721, 0.7679], ["O", 0.9147, 0.5062, 0.6202], ["Ta", 0.2923, 0.7555, 0.7512], ["Ta", 0.4503, 0.1047, 0.323], ["Ta", 0.3481, 0.3382, 0.7166], ["O", 0.2081, 0.5836, 0.7857], ["O", 0.6549, 0.8989, 0.4817], ["Ta", 0.2308, 0.7426, 0.3719], ["Ta", 0.2582, 0.3482, 0.8645], ["O", 0.4087, 0.6694, 0.591], ["O", 0.8183, 0.2304, 0.2775], ["O", 0.8405, 0.6892, 0.4908], ["O", 0.9523, 0.0157, 0.8418], ["O", 0.6425, 0.4499, 0.5609], ["O", 0.4363, 0.2073, 0.4494], ["O", 0.1029, 0.8006, 0.5234], ["O", 0.3452, 0.3945, 0.4062], ["O", 0.3145, 0.9491, 0.723], ["O", 0.8987, 0.3562, 0.8754], ["O", 0.804, 0.2492, 0.5864], ["O", 0.3563, 0.4609, 0.6637], ["O", 0.1563, 0.9993, 0.437], ["O", 0.8903, 0.8719, 0.4233], ["O", 0.7899, 0.5372, 0.7149], ["O", 0.2299, 0.9222, 0.6096], ["Ta", 0.718, 0.6694, 0.7383], ["O", 0.1339, 0.7727, 0.7778], ["Ta", 0.6935, 0.1073, 0.635], ["O", 0.6672, 0.8048, 0.766], ["O", 0.0933, 0.4921, 0.6829], ["Ta", 0.4866, 0.1221, 0.7164], ["O", 0.4631, 0.4358, 0.8752], ["N", 0.1296, 0.6975, 0.312], ["N", 0.1484, 0.6224, 0.577], ["O", 0.328, 0.1628, 0.353], ["Ta", 0.0625, 0.7314, 0.606], ["Ta", 0.7531, 0.2568, 0.8213], ["H", 0.062, 0.2389, 0.3065], ["H", 0.5069, 0.2545, 0.2391], ["H", 0.7476, 0.2512, 0.2653], ["H", 0.9963, 0.83, 0.1937], ["H", 0.0281, 0.0631, 0.8683], ["H", 0.0808, 0.6855, 0.8951], ["H", 0.8728, 0.0256, 0.8532], ["H", 0.0895, 0.7146, 0.8323]]}, "structure_after_r2scan": {"lattice_angstrom": [[11.0, 0.0, 0.0], [-5.5, 9.526, 0.0], [0.0, 0.0, 25.944]], "sites_fractional": [["Mo", 0.1101, 0.6935, 0.0494], ["S", 0.7757, 0.3598, 0.9888], ["S", 0.7758, 0.3588, 0.1093], ["Mo", 0.2759, 0.0267, 0.0486], ["S", 0.9431, 0.6924, 0.989], ["S", 0.9427, 0.6931, 0.1091], ["Mo", 0.109, 0.1925, 0.0483], ["S", 0.7764, 0.8598, 0.9884], ["S", 0.7752, 0.8599, 0.1088], ["Mo", 0.2762, 0.5273, 0.0486], ["S", 0.943, 0.1936, 0.9879], ["S", 0.943, 0.1929, 0.1087], ["Mo", 0.443, 0.8595, 0.0487], ["S", 0.1084, 0.5277, 0.9892], ["S", 0.1096, 0.5262, 0.1093], ["Mo", 0.4438, 0.3599, 0.0484], ["S", 0.1077, 0.0241, 0.9889], ["S", 0.1094, 0.0269, 0.109], ["Mo", 0.6091, 0.6929, 0.0484], ["S", 0.2772, 0.3605, 0.9887], ["S", 0.2762, 0.3597, 0.1083], ["Mo", 0.7764, 0.0268, 0.0484], ["S", 0.4426, 0.6931, 0.9881], ["S", 0.4431, 0.693, 0.1088], ["Mo", 0.6093, 0.1929, 0.0488], ["S", 0.276, 0.8596, 0.9886], ["S", 0.2774, 0.8616, 0.1088], ["Mo", 0.7758, 0.5258, 0.0492], ["S", 0.443, 0.193, 0.9882], ["S", 0.4427, 0.1933, 0.1089], ["Mo", 0.9423, 0.8596, 0.0491], ["S", 0.6111, 0.5267, 0.9885], ["S", 0.6089, 0.5264, 0.1089], ["Mo", 0.9428, 0.3598, 0.0488], ["S", 0.6094, 0.0266, 0.9884], ["S", 0.6096, 0.026, 0.1088], ["O", 0.1629, 0.2659, 0.7183], ["O", 0.0013, 0.0222, 0.5661], ["O", 0.9222, 0.3476, 0.3889], ["O", 0.7506, 0.7468, 0.6714], ["Ta", 0.2773, 0.5523, 0.6383], ["Ta", 0.5483, 0.8162, 0.5431], ["O", 0.4961, 0.2739, 0.7528], ["Ta", 0.0822, 0.4579, 0.8431], ["O", 0.0035, 0.4784, 0.5015], ["O", 0.8443, 0.1114, 0.4307], ["O", 0.3432, 0.1764, 0.6779], ["N", 0.5423, 0.1478, 0.644], ["O", 0.2027, 0.2218, 0.4828], ["O", 0.6011, 0.9737, 0.5838], ["Ta", 0.4426, 0.5651, 0.4388], ["O", 0.2183, 0.4778, 0.8915], ["O", 0.3975, 0.9786, 0.2688], ["O", 0.812, 0.2791, 0.6845], ["O", 0.5857, 0.4744, 0.4745], ["O", 0.087, 0.8086, 0.2241], ["O", 0.5501, 0.2598, 0.2785], ["Ta", 0.8425, 0.1672, 0.3497], ["O", 0.5372, 0.5104, 0.7409], ["O", 0.3781, 0.6519, 0.39], ["Ta", 0.8943, 0.2935, 0.4585], ["O", 0.0577, 0.638, 0.8564], ["Ta", 0.5576, 0.4187, 0.8138], ["O", 0.7464, 0.9604, 0.3538], ["Ta", 0.0426, 0.8109, 0.4596], ["O", 0.3535, 0.7013, 0.6922], ["Ta", 0.6984, 0.619, 0.53], ["O", 0.2948, 0.7103, 0.2063], ["O", 0.6248, 0.7012, 0.4128], ["O", 0.08, 0.7282, 0.6781], ["O", 0.9189, 0.4023, 0.7784], ["N", 0.6386, 0.1524, 0.7687], ["Ta", 0.8739, 0.8873, 0.6226], ["O", 0.2704, 0.5444, 0.4767], ["O", 0.3868, 0.8077, 0.5092], ["Ta", 0.2414, 0.7951, 0.2496], ["N", 0.094, 0.2952, 0.8196], ["O", 0.286, 0.2184, 0.5833], ["Ta", 0.9978, 0.4057, 0.5723], ["O", 0.1596, 0.0529, 0.7661], ["O", 0.0267, 0.1826, 0.3455], ["O", 0.1926, 0.1696, 0.8904], ["O", 0.8705, 0.0773, 0.7472], ["O", 0.6072, 0.9944, 0.6999], ["Ta", 0.2954, 0.1885, 0.4218], ["O", 0.0316, 0.9367, 0.6663], ["O", 0.4699, 0.1513, 0.5456], ["O", 0.7178, 0.5917, 0.8113], ["O", 0.3934, 0.9333, 0.3721], ["O", 0.9003, 0.7278, 0.5884], ["O", 0.9245, 0.8046, 0.7569], ["Ta", 0.7602, 0.8967, 0.42], ["O", 0.5242, 0.6322, 0.5096], ["Ta", 0.0997, 0.8819, 0.7289], ["O", 0.9837, 0.2508, 0.5177], ["N", 0.1304, 0.7088, 0.4318], ["O", 0.8247, 0.0231, 0.6399], ["N", 0.1425, 0.3683, 0.5951], ["Ta", 0.0484, 0.1455, 0.7722], ["N", 0.7282, 0.2814, 0.4788], ["Ta", 0.9228, 0.4666, 0.6981], ["Ta", 0.5881, 0.3102, 0.5043], ["O", 0.4688, 0.8552, 0.7916], ["Ta", 0.2003, 0.6596, 0.5007], ["O", 0.7112, 0.7839, 0.5694], ["O", 0.6443, 0.3236, 0.8444], ["Ta", 0.1264, 0.2082, 0.5491], ["O", 0.7485, 0.0757, 0.8359], ["O", 0.6535, 0.1535, 0.3494], ["Ta", 0.3663, 0.1093, 0.6075], ["O", 0.3426, 0.3422, 0.7955], ["Ta", 0.6673, 0.9755, 0.7709], ["O", 0.9277, 0.5081, 0.6213], ["Ta", 0.3053, 0.7526, 0.7539], ["Ta", 0.4736, 0.1032, 0.3249], ["Ta", 0.3589, 0.3329, 0.7172], ["O", 0.2214, 0.5874, 0.7922], ["O", 0.6651, 0.8967, 0.4826], ["Ta", 0.2721, 0.7422, 0.376], ["Ta", 0.2711, 0.343, 0.8665], ["O", 0.4242, 0.6757, 0.5942], ["O", 0.8598, 0.22, 0.2797], ["O", 0.8502, 0.6815, 0.4867], ["O", 0.9634, 0.0095, 0.841], ["O", 0.6657, 0.4518, 0.5617], ["O", 0.4556, 0.211, 0.4485], ["O", 0.1085, 0.7873, 0.5243], ["O", 0.3626, 0.388, 0.408], ["O", 0.3268, 0.9445, 0.7248], ["O", 0.9087, 0.3559, 0.8781], ["O", 0.8152, 0.2513, 0.5872], ["O", 0.3698, 0.4566, 0.6638], ["O", 0.183, 0.9931, 0.4431], ["O", 0.92, 0.8822, 0.4256], ["O", 0.808, 0.5432, 0.7162], ["O", 0.2384, 0.9185, 0.6079], ["Ta", 0.7292, 0.6724, 0.7391], ["O", 0.1371, 0.7632, 0.7753], ["Ta", 0.708, 0.1111, 0.6364], ["O", 0.6783, 0.8068, 0.7651], ["O", 0.108, 0.4953, 0.6836], ["Ta", 0.4978, 0.1176, 0.7169], ["O", 0.4743, 0.4327, 0.8758], ["N", 0.1877, 0.6896, 0.3132], ["N", 0.1624, 0.6203, 0.5788], ["O", 0.3369, 0.1463, 0.3545], ["Ta", 0.068, 0.7248, 0.605], ["Ta", 0.7684, 0.2617, 0.8218], ["H", 0.0908, 0.2252, 0.3173], ["H", 0.5103, 0.2652, 0.2461], ["H", 0.8064, 0.2547, 0.2622], ["H", 0.0327, 0.7723, 0.193], ["H", 0.0421, 0.0521, 0.8666], ["H", 0.9733, 0.6318, 0.8701], ["H", 0.8871, 0.022, 0.8544], ["H", 0.0845, 0.6947, 0.8219]]}, "definitions": "The barrier for holes is the channel's valence edge less the insulator's, and that for electrons is the insulator's conduction edge less the channel's. By our own rule, the glass's valence edge passes over one filled level for every 20 anions, which in oxides usually puts it 0.2 to 0.7 eV under the highest, and with nitrogen can put it further. Its conduction edge passes over up to as many empty levels that are spread over fewer than ten atoms.", "run_times": ["r²SCAN and HSE06 on the channel in our DFT code, 2 runs (3 to 12 atoms): 8 to 30 s each on 16 vCPUs (AMD EPYC, Intel Xeon).", "melt, quench and vibrations of the glass with PET-MAD, 6 runs (98 atoms): 808 to 2,066 s each on 4 vCPUs (AMD EPYC, Intel Xeon).", "r²SCAN relaxation of the glass in our DFT code, 6 runs (98 atoms): 106 to 384 s each on 16 vCPUs (AMD EPYC).", "levels of the glass in our DFT code, once with HSE06 and twice with dielectric-dependent PBE0, 6 runs (98 atoms): 179 to 394 s each on 16 vCPUs (AMD EPYC).", "melt and quench of the film with PET-MAD, 16 runs (120 atoms): 1,098 to 4,220 s each on 4 vCPUs (AMD EPYC, Intel Xeon).", "relaxation of the sheet on the film with PET-MAD and D3, 16 runs (156 atoms): 363 to 611 s each on 4 vCPUs (AMD EPYC, Intel Xeon).", "r²SCAN+rVV10 relaxation of the stack in our DFT code, 16 runs (156 atoms): 63 to 130 s each on 16 vCPUs (AMD EPYC, Intel Xeon)."]}